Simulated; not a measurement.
{"formula": "CuMnO2", "space_group": "C2/m", "property": "the elastic constants, and the bulk, shear and Young's moduli", "method": {"name": "small strains, starting from the crystal as relaxed in BEEF-vdW", "program": "VASP 6.6.1", "run_in": "BEEF-vdW", "as_run": ["VASP strained the relaxed crystal, in BEEF-vdW."], "by_quantity": ["bulk modulus: BEEF-vdW, Hill's mean"], "in_general": "The cell is strained slightly along each independent direction, its atoms are relaxed, and the elastic constants are read from the stresses, in the ground state's own method and magnetic order. The moduli are Hill's means for a dense polycrystal at 0 K. They say how a perfect crystal gives at first, and nothing of when it yields or breaks. Our DFT code, VASP or ABINIT gives the forces and stresses, and our own scripts fit the constants to them. Outside our DFT code they also relax the atoms, and they correct VASP's stress for its cutoff."}, "notes": ["VASP strained the relaxed crystal, in BEEF-vdW."], "caution": "Some of these results are doubtful; see the notes after them.", "values": {"bulk_modulus_in_GPa": 96, "shear_modulus_in_GPa": 38, "Young's_modulus_in_GPa": 101}, "structure": {"cell": {"a": 5.795, "b": 2.911, "c": 5.945, "beta": 103.55}, "sites": [["Cu", "2a", 0, 0, 0], ["Mn", "2d", 0, 0.5, 0.5], ["O", "4i", 0.0902, 0, 0.321]], "relaxed_in": "BEEF-vdW", "starting_structure": "a calculated one from the Materials Project"}, "notes_on_the_results": {"notes": ["Elastic constants in GPa (atoms relaxed under strains of about 1%, x along a and y in the plane of a and b, averaged over magnetic domains): C₁₁ = 87.8, C₁₂ = 43.5, C₁₃ = 58.8, C₂₂ = 228, C₂₃ = 91.7, C₃₃ = 311, C₄₄ = 28.9, C₅₅ = 16.8, C₆₆ = 36.4, C₁₅ = −1.7, C₂₅ = −1.5, C₃₅ = −0.7, C₄₆ = −3.9.", "A polycrystal, by Hill's mean: bulk modulus 95.5 GPa, shear modulus 38.3 GPa, Young's modulus 101 GPa, Poisson's ratio 0.32. The crystal is so anisotropic that the mean is only a rough guide, since Reuss's and Voigt's bounds put the bulk modulus between 78.3 and 113 GPa and the shear modulus between 31.3 and 45.2 GPa."]}, "run_times": {"this_calculation": ["The learned potential PET-OMat, finite-difference Hessian to precondition DFT's relaxation, 13 runs (8 atoms): 7 to 9 s each on 4 vCPUs (AMD EPYC), summing to 1.8 min.", "VASP, BEEF-vdW relaxation in a fixed cell for the elastic constants, 13 runs (8 atoms, 594 k-points, spin-polarised): from 7.0 min to 32 min (both of those: 3 steps) on 16 vCPUs, summing to 3.7 h.", "Together these used 60 vCPU-hours."]}}